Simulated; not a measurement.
{"formula": "YScPTe", "space_group": "R3m", "property": "relaxed structure and formation energy", "method": {"name": "r²SCAN", "program": "dft", "known_error": "On compounds other than oxides and halides in our tests, it missed measured formation enthalpies by 0.06 eV per atom and volumes by 1.6% on average. Its competing phases and elements may have used any of our builds. Put on one zero, their energies agreed within 0.13 meV per atom in nine of ten, but about one magnetic run in fifty ended in another state."}, "notes": ["A learned potential took the relaxation's first steps, and DFT finished it. No distortion of lower symmetry was looked for, except any that an order of spins or orbitals brings, so the crystal may be unstable against one.", "The values with spin–orbit coupling rest on a further run, with no atom moved. All the others leave it out.", "The hull is built from a list of measured and predicted phases of these elements, in the same method. Most of those were relaxed by a learned potential and then loosely by DFT, which in a few left the potential's cell as it was.", "In our tests the cohesive energies of 22 transition metals missed by 0.4 eV per atom on average, and a compound carries its elements' errors in proportion.", "The states at the Fermi level are averaged over about 0.1 eV.", "Our list of phases has no other structure of this formula, so none was compared."], "values": {"formation_energy_eV_per_atom": -1.652, "energy_above_hull_meV_per_atom": 65, "cohesive_energy_eV_per_atom": 5.1, "band_gap_eV": 0.0, "states_at_fermi_level_per_eV_per_atom": 0.52, "unenhanced_sommerfeld_coefficient_mJ_per_K2_per_mol_of_atoms": 1.22, "density_g_per_cm3": 5.08, "volume_Å3_per_atom": 23.92, "magnetic_order": "none", "formation_energy_with_spin_orbit_eV_per_atom": -1.648, "band_gap_with_spin_orbit_eV": 0.0, "states_at_fermi_level_with_spin_orbit_per_eV_per_atom": 0.52, "dimensions_of_bonding": 3, "is_polar": true, "nearest_neighbours_Å": {"Sc–P": 2.64, "Y–P": 2.8, "Sc–Te": 3.0}, "neighbours": {"Y": "3 P at 2.80 Å and 3 Te at 3.14 Å [YP₃Te₃ trigonal prism]", "Sc": "3 P at 2.64 Å and 3 Te at 3.00 Å [ScP₃Te₃ octahedron, angles 83 to 98°]", "P": "3 Sc at 2.64 Å and 3 Y at 2.80 Å", "Te": "3 Sc at 3.00 Å and 3 Y at 3.14 Å"}, "shortest_distances_of_other_pairs_Å": {"Y–Sc": 3.71, "Y–Y": 3.97, "Sc–Sc": 3.97}, "lowest_mixture_of_other_formulas": [{"formula": "Sc2PTe", "space_group": "P6_3/mmc", "share_of_atoms": 0.5, "formation_energy_eV_per_atom": -1.615, "structure_is_by_analogy": true}, {"formula": "Y2PTe", "space_group": "P6_3/mmc", "share_of_atoms": 0.5, "formation_energy_eV_per_atom": -1.819, "structure_is_by_analogy": true}], "energy_above_that_mixture_meV_per_atom": 65}, "structure": {"cell": {"a": 3.975, "c": 20.98}, "sites": [["Y", "3a", 0, 0, 0], ["Sc", "3a", 0, 0, 0.1946], ["P", "3a", 0, 0, 0.59], ["Te", "3a", 0, 0, 0.7689]], "relaxed_in": "r²SCAN", "before_relaxation": {"source": "a calculated one from the Alexandria database", "space_group": "R3m", "cell": {"a": 3.974, "c": 20.998}, "sites": [["Y", "3a", 0, 0, 0], ["Sc", "3a", 0, 0, 0.1947], ["P", "3a", 0, 0, 0.59], ["Te", "3a", 0, 0, 0.769]]}}, "notes_on_the_results": {"notes": ["Through its 3 P and 3 Te, Y shares a face with 1 Sc, edges with 6 Y and 3 Sc, and corners with 9 Sc. Through its 3 P and 3 Te, Sc shares a face with 1 Y, edges with 3 Y and 6 Sc, and corners with 9 Y.", "The formation energy is relative to hcp Y (ferromagnetic in r²SCAN, unlike the real metal; the moments lower that metal by about 40 meV per Y atom), hcp Sc (ferromagnetic in r²SCAN, unlike the real metal; the moments lower that metal by about 40 meV per Sc atom), black P (measured enthalpies usually start from red P or else from white P, which lies higher) and trigonal Te.", "No lower state came from starting with parallel or opposed spins. The first, coarse run had moments, which died in the relaxation."]}, "run_times": {"relaxation_and_ground_state": ["The learned potential PET-MAD, first guess at the structure, which DFT may not use (4 atoms): 11 s on 4 vCPUs (AMD EPYC).", "r²SCAN single point, 6 runs: from 7 s (4 atoms, 392 k-points, light settings) to 24 s (8 atoms, 196 k-points, spin-polarised, light settings) on 4 vCPUs (AMD EPYC), summing to 74 s.", "r²SCAN single point, 2 runs (8 atoms, 196 k-points, spin-polarised, light settings): 21 to 24 s each on 16 vCPUs (AMD EPYC).", "r²SCAN relaxation, 2 runs (4 atoms, 400 k-points, spin-polarised, 6 steps): 35 to 39 s each on 4 vCPUs (AMD EPYC).", "r²SCAN relaxation (4 atoms, 2,704 k-points, 5 steps): 18 s on 16 vCPUs (AMD EPYC).", "r²SCAN single point with band energies (4 atoms, 500 k-points, bands at 266 k-points): 11 s on 4 vCPUs (AMD EPYC).", "r²SCAN single point with density of states (4 atoms, 1,728 k-points): 16 s on 4 vCPUs (AMD EPYC).", "r²SCAN+SOC single point with density of states (4 atoms, 1,728 k-points): 19 s on 16 vCPUs (AMD EPYC).", "Together these used 34 vCPU-minutes."]}}